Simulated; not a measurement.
{"formula": "Zn2OS", "space_group": "I-42d", "property": "Seebeck coefficient against doping and temperature", "of": {"carriers": "holes"}, "method": {"name": "Boltzmann equation at a constant relaxation time, on r²SCAN's bands with spin–orbit coupling", "program": "The DFT code and BoltzTraP2 26.3.1", "known_error": "In our only tests with gaps over 1 eV in r²SCAN, on three oxides and TiCoSb, whose gaps reach 2.2 eV, it fell short of all 14 measured coefficients, typically by a third."}, "notes": ["BoltzTraP2 interpolated the bands from 127 k-points that symmetry leaves distinct, and misses further points near the edges by about 1 meV.", "Each mass is that of one parabolic band with as many holes and the same conductivity or Seebeck coefficient.", "The values without an axis are for grains of all orientations side by side.", "While one sign of carrier conducts, the coefficient depends on how the relaxation time changes with energy, and not on its length. The second set of values has scattering in proportion to the density of states, which in doped crystals missed measurements by more, nearly always falling short, and sometimes had the wrong sign.", "Doping only moves the Fermi level in the static crystal's bands, which is crude at 10²¹ per cm³. Phonon drag and polarons are left out, and whether the crystal can be so doped or so heated isn't calculated.", "The remaining notes are on the crystal's structure and ground state.", "The gap of an oxide of Zn, Cd, In or tetravalent Sn in r²SCAN is often half the real one."], "caution": "Some of these results are doubtful; see the notes after them.", "values": {"net_doping_per_cm3": [1e+18, 1e+19, 1e+20, 1e+21], "seebeck_coefficient_microvolt_per_K": {"300 K": [555, 360, 187, 84], "600 K": [699, 501, 311, 159], "900 K": [782, 584, 389, 213]}, "seebeck_coefficient_with_scattering_by_density_of_states_microvolt_per_K": {"300 K": [462, 268, 100, 33], "600 K": [588, 391, 204, 73], "900 K": [668, 471, 278, 118]}, "seebeck_coefficient_by_axis_microvolt_per_K": {"a": {"300 K": [603, 406, 224, 92], "600 K": [728, 530, 336, 166], "900 K": [795, 597, 400, 215]}, "c": {"300 K": [526, 331, 158, 73], "600 K": [668, 470, 283, 148], "900 K": [765, 567, 374, 209]}}, "conductivity_over_relaxation_time_1e18_per_ohm_m_s": {"300 K": [0.022, 0.22, 1.9, 14], "600 K": [0.016, 0.16, 1.6, 14], "900 K": [0.014, 0.14, 1.4, 13]}, "conductivity_over_relaxation_time_by_axis_1e18_per_ohm_m_s": {"a": {"300 K": [0.012, 0.12, 1.3, 13], "600 K": [0.013, 0.13, 1.3, 13], "900 K": [0.012, 0.12, 1.2, 12]}, "c": {"300 K": [0.041, 0.4, 3.2, 17], "600 K": [0.024, 0.24, 2.2, 16], "900 K": [0.018, 0.18, 1.8, 16]}}, "undoped_seebeck_coefficient_microvolt_per_K": {"900 K": -780}, "undoped_seebeck_coefficient_with_scattering_by_density_of_states_microvolt_per_K": {"900 K": -943}, "undoped_seebeck_coefficient_by_axis_microvolt_per_K": {"a": {"900 K": -809}, "c": {"900 K": -724}}, "undoped_conductivity_over_relaxation_time_1e18_per_ohm_m_s": {"900 K": 0.00017}, "undoped_conductivity_over_relaxation_time_by_axis_1e18_per_ohm_m_s": {"a": {"900 K": 0.00016}, "c": {"900 K": 0.00017}}, "undoped_carriers_of_each_sign_per_cm3": {"900 K": 1200000000000000.0}, "fermi_level_below_the_valence_band_top_eV": {"300 K": [-0.1, -0.04, 0.03, 0.15], "600 K": [-0.28, -0.16, -0.03, 0.13], "900 K": [-0.48, -0.3, -0.12, 0.08]}, "conductivity_mass_in_electron_masses": {"300 K": [1.3, 1.3, 1.5, 2.0], "600 K": [1.7, 1.7, 1.8, 2.0], "900 K": [2.0, 2.0, 2.0, 2.2]}, "seebeck_mass_in_electron_masses": {"300 K": [1.6, 1.6, 1.8, 3.0], "600 K": [2.5, 2.5, 2.6, 3.3], "900 K": [3.1, 3.1, 3.2, 3.6]}, "highest_power_factor_over_relaxation_time_1e10_W_per_m_K2_s": {"300 K": 10, "600 K": 35, "900 K": 59}, "doping_at_that_power_factor_per_cm3": {"300 K": 1e+21, "600 K": 1e+21, "900 K": 1e+21}, "seebeck_coefficient_at_that_power_factor_microvolt_per_K": {"300 K": 84, "600 K": 159, "900 K": 213}, "with_a_coefficient_of_at_least_100_microvolt_per_K": {"highest_power_factor_over_relaxation_time_1e10_W_per_m_K2_s": {"300 K": 9.2}, "doping_at_that_power_factor_per_cm3": {"300 K": 6e+20}, "seebeck_coefficient_at_that_power_factor_microvolt_per_K": {"300 K": 100}}, "gap_of_these_bands_eV": 1.72}, "structure": {"cell": {"a": 4.958, "c": 9.901}, "sites": [["Zn", "8d", 0.1943, 0.25, 0.125], ["O", "4a", 0, 0, 0], ["S", "4b", 0, 0, 0.5]], "relaxed_in": "r²SCAN", "starting_structure": "a calculated one from the Open Quantum Materials Database"}, "ground_state": {"method": "r²SCAN", "program": "dft", "energy_above_hull_meV_per_atom": 65, "magnetic_order": "none"}, "notes_on_the_results": {"notes": ["The bands have a gap of 1.72 eV, against a gap of 1.72 eV without spin–orbit coupling.", "Within 0.3 eV of their top, the valence bands have maxima at Γ (one valley) and at Γ (one valley, shared by 2 bands, 0.20 eV lower).", "The undoped values hang on the gap, and the coefficient above all on the assumption that electrons and holes have the same relaxation time. At 900 K they hold only for a perfect crystal, since a real one's defects can outnumber so few carriers. At 900 K the coefficient can be tens of μV/K off, since the sums count no state over 18 kT from the Fermi level. At 300 and 600 K the gap is too wide for the sums to give them.", "The highest power factor is sought among the dopings of 10¹⁷ to 10²¹ per cm³ that give the coefficient the carriers' own sign, and leave the Fermi level within 0.5 eV of the gap. At 300, 600 and 900 K it is still rising at one of those limits. At 300 K its coefficient is under 100 μV/K in size, so the carriers' own conduction of heat would leave a poor thermoelectric."]}, "run_times": {"this_property": ["r²SCAN+SOC single point with band energies, 2 runs (8 atoms, 75 k-points): 8 s (bands at 48 k-points) and 12 s (bands at 83 k-points) on 16 vCPUs (AMD EPYC).", "r²SCAN+SOC single point with band energies (8 atoms, 75 k-points, bands at 20 k-points): 14 s on 4 vCPUs (AMD EPYC).", "BoltzTraP2, band interpolation and Boltzmann transport (8 atoms, 10 bands, 127 irreducible k-points): 8 s on 4 vCPUs (AMD EPYC).", "BoltzTraP2, band interpolation and search for valleys (8 atoms, 10 bands, 127 irreducible k-points): 4 s on 4 vCPUs (AMD EPYC).", "Together these used 7.1 vCPU-minutes."]}}